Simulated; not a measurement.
{"series": "Core levels of the products of the adsorption of InMe3 on metals with adsorbed O", "what_changes": "the metal, with its usual cover of O", "about": "These values are gathered from the members' own records, and the series may have further members that aren't given here. A pair of members is compared in the methods that have both. The methods disagree on it if two put it in opposite orders, each by more than any stated margin, and it's otherwise too close to tell if one is within that margin. Signs are counted likewise. A percentage is null where the mean size is within the margin. Agreement between methods doesn't show that they're right.", "quantities": [{"quantity": "In 3d5/2 binding energy from the Fermi level, in eV", "methods_and_checks": ["Plane-wave PAW DFT in VASP 6.6.1, as the difference of total energies with and without a core hole, corrected on a surface for the hole's periodic images. Each functional takes the same structure, which r²SCAN+rVV10 in our DFT code relaxed, mostly from a learned potential's proposal. Each element's binding energies are tied to one measured line, so the functionals' agreement on their size shows little, and it's their changes between members that test them. The runs have a frozen core, and on our test molecules r²SCAN's 2p shifts of Al, Si, P and S were on average 6 to 7% larger than all-electron PySCF's, by up to 0.6 eV, and some metals' were off by as large a share or more. A small shift whose initial- and final-state parts nearly cancel can be off by a larger one. A member with unlike atoms of an element gives the sort that its note names. Unless the quantity names an element, that atom can be of another element from one member to the next, as the one that binds comes first. Outside metals each face has its own zero, its vacuum level, so a change of binding energy between faces includes that of their potentials, and spectra wouldn't show it as it stands. Members can differ in their site and coverage, and their own records have the known errors."], "members": [{"member": "Mo(110), with half a layer of O in threefold hollows (2×1)", "note": "3d5/2 of In in CH3In, bonded to C, and to 3 Mo of the surface; its sort is unchecked against measurements", "r²SCAN": 444.59, "RPBE": 444.55, "PBEsol": 444.51}, {"member": "Ru(0001), with a quarter layer of O in hcp hollows (2×2)", "note": "3d5/2 of In in CH3In, bonded to C, and to 3 Ru of the surface; its sort is unchecked against measurements", "r²SCAN": 444.01, "RPBE": 444.02, "PBEsol": 444.0}, {"member": "Ir(111), with a quarter layer of O in fcc hollows (2×2)", "note": "3d5/2 of In in CH3In, bonded to C, and to 3 Ir of the surface; its sort is unchecked against measurements", "r²SCAN": 444.16, "RPBE": 444.18, "PBEsol": 444.16}], "agreement": {"margin": 0.1, "all methods": {"on_each_member's_sign": {"agree": 3, "disagree": 0}, "on_each_pair's_order": {"agree": 3, "disagree": 0}}, "RPBE against r²SCAN": {"on_each_member's_sign": {"agree": 3, "disagree": 0}, "on_each_pair's_order": {"agree": 3, "disagree": 0}, "mean_difference": -0.00333, "mean_absolute_difference_as_percent_of_the_mean_size": 0.0, "mean_absolute_difference_in_changes_between_members_as_percent_of_their_mean_size": 10.3}, "PBEsol against r²SCAN": {"on_each_member's_sign": {"agree": 3, "disagree": 0}, "on_each_pair's_order": {"agree": 3, "disagree": 0}, "mean_difference": -0.03, "mean_absolute_difference_as_percent_of_the_mean_size": 0.0, "mean_absolute_difference_in_changes_between_members_as_percent_of_their_mean_size": 13.8}}}, {"quantity": "shift from free InMe3's In bonded to 3 C, in eV", "methods_and_checks": ["Plane-wave PAW DFT in VASP 6.6.1, as the difference of total energies with and without a core hole, corrected on a surface for the hole's periodic images. Each functional takes the same structure, which r²SCAN+rVV10 in our DFT code relaxed, mostly from a learned potential's proposal. Each element's binding energies are tied to one measured line, so the functionals' agreement on their size shows little, and it's their changes between members that test them. The runs have a frozen core, and on our test molecules r²SCAN's 2p shifts of Al, Si, P and S were on average 6 to 7% larger than all-electron PySCF's, by up to 0.6 eV, and some metals' were off by as large a share or more. A small shift whose initial- and final-state parts nearly cancel can be off by a larger one. A member with unlike atoms of an element gives the sort that its note names. Unless the quantity names an element, that atom can be of another element from one member to the next, as the one that binds comes first. Outside metals each face has its own zero, its vacuum level, so a change of binding energy between faces includes that of their potentials, and spectra wouldn't show it as it stands. Members can differ in their site and coverage, and their own records have the known errors."], "members": [{"member": "Mo(110), with half a layer of O in threefold hollows (2×1)", "note": "3d5/2 of In in CH3In, bonded to C, and to 3 Mo of the surface; counted from free InMe3's In bonded to 3 C; its sort is unchecked against measurements", "r²SCAN": -0.81, "RPBE": -0.95, "PBEsol": -0.84}, {"member": "Ru(0001), with a quarter layer of O in hcp hollows (2×2)", "note": "3d5/2 of In in CH3In, bonded to C, and to 3 Ru of the surface; counted from free InMe3's In bonded to 3 C; its sort is unchecked against measurements", "r²SCAN": -1.28, "RPBE": -1.35, "PBEsol": -1.21}, {"member": "Ir(111), with a quarter layer of O in fcc hollows (2×2)", "note": "3d5/2 of In in CH3In, bonded to C, and to 3 Ir of the surface; counted from free InMe3's In bonded to 3 C; its sort is unchecked against measurements", "r²SCAN": -0.62, "RPBE": -0.75, "PBEsol": -0.61}], "agreement": {"margin": 0.1, "all methods": {"on_each_member's_sign": {"agree": 3, "disagree": 0}, "on_each_pair's_order": {"agree": 3, "disagree": 0}}, "RPBE against r²SCAN": {"on_each_member's_sign": {"agree": 3, "disagree": 0}, "on_each_pair's_order": {"agree": 3, "disagree": 0}, "mean_difference": -0.113, "mean_absolute_difference_as_percent_of_the_mean_size": 12.5, "mean_absolute_difference_in_changes_between_members_as_percent_of_their_mean_size": 10.6}, "PBEsol against r²SCAN": {"on_each_member's_sign": {"agree": 3, "disagree": 0}, "on_each_pair's_order": {"agree": 3, "disagree": 0}, "mean_difference": 0.0167, "mean_absolute_difference_as_percent_of_the_mean_size": 4.1, "mean_absolute_difference_in_changes_between_members_as_percent_of_their_mean_size": 15.2}}}, {"quantity": "C 1s binding energy from the Fermi level, in eV", "methods_and_checks": ["Plane-wave PAW DFT in VASP 6.6.1, as the difference of total energies with and without a core hole, corrected on a surface for the hole's periodic images. Each functional takes the same structure, which r²SCAN+rVV10 in our DFT code relaxed, mostly from a learned potential's proposal. Each element's binding energies are tied to one measured line, so the functionals' agreement on their size shows little, and it's their changes between members that test them. The runs have a frozen core, and on our test molecules r²SCAN's 2p shifts of Al, Si, P and S were on average 6 to 7% larger than all-electron PySCF's, by up to 0.6 eV, and some metals' were off by as large a share or more. A small shift whose initial- and final-state parts nearly cancel can be off by a larger one. A member with unlike atoms of an element gives the sort that its note names. Unless the quantity names an element, that atom can be of another element from one member to the next, as the one that binds comes first. Outside metals each face has its own zero, its vacuum level, so a change of binding energy between faces includes that of their potentials, and spectra wouldn't show it as it stands. Members can differ in their site and coverage, and their own records have the known errors."], "members": [{"member": "Mo(110), with half a layer of O in threefold hollows (2×1)", "note": "1s of C in CH3, bonded to 3 H, and to 3 Mo of the surface; its sort is unchecked against measurements", "r²SCAN": 283.96, "RPBE": 284.03, "PBEsol": 284.09}, {"member": "Ru(0001), with a quarter layer of O in hcp hollows (2×2)", "note": "1s of C in CH3, bonded to 3 H, and to Ru of the surface; its sort is unchecked against measurements", "r²SCAN": 282.56, "RPBE": 282.67, "PBEsol": 282.7}, {"member": "Ir(111), with a quarter layer of O in fcc hollows (2×2)", "note": "1s of C in CH3, bonded to 3 H, and to Ir of the surface; its sort is unchecked against measurements", "r²SCAN": 282.78, "RPBE": 282.91, "PBEsol": 282.94}], "agreement": {"margin": 0.1, "all methods": {"on_each_member's_sign": {"agree": 3, "disagree": 0}, "on_each_pair's_order": {"agree": 3, "disagree": 0}}, "RPBE against r²SCAN": {"on_each_member's_sign": {"agree": 3, "disagree": 0}, "on_each_pair's_order": {"agree": 3, "disagree": 0}, "mean_difference": 0.103, "mean_absolute_difference_as_percent_of_the_mean_size": 0.0, "mean_absolute_difference_in_changes_between_members_as_percent_of_their_mean_size": 4.3}, "PBEsol against r²SCAN": {"on_each_member's_sign": {"agree": 3, "disagree": 0}, "on_each_pair's_order": {"agree": 3, "disagree": 0}, "mean_difference": 0.143, "mean_absolute_difference_as_percent_of_the_mean_size": 0.1, "mean_absolute_difference_in_changes_between_members_as_percent_of_their_mean_size": 2.1}}}, {"quantity": "shift from free InMe3's C bonded to 3 H and In, in eV", "methods_and_checks": ["Plane-wave PAW DFT in VASP 6.6.1, as the difference of total energies with and without a core hole, corrected on a surface for the hole's periodic images. Each functional takes the same structure, which r²SCAN+rVV10 in our DFT code relaxed, mostly from a learned potential's proposal. Each element's binding energies are tied to one measured line, so the functionals' agreement on their size shows little, and it's their changes between members that test them. The runs have a frozen core, and on our test molecules r²SCAN's 2p shifts of Al, Si, P and S were on average 6 to 7% larger than all-electron PySCF's, by up to 0.6 eV, and some metals' were off by as large a share or more. A small shift whose initial- and final-state parts nearly cancel can be off by a larger one. A member with unlike atoms of an element gives the sort that its note names. Unless the quantity names an element, that atom can be of another element from one member to the next, as the one that binds comes first. Outside metals each face has its own zero, its vacuum level, so a change of binding energy between faces includes that of their potentials, and spectra wouldn't show it as it stands. Members can differ in their site and coverage, and their own records have the known errors."], "members": [{"member": "Mo(110), with half a layer of O in threefold hollows (2×1)", "note": "1s of C in CH3, bonded to 3 H, and to 3 Mo of the surface; counted from free InMe3's C bonded to 3 H and In; its sort is unchecked against measurements", "r²SCAN": -0.29, "RPBE": -0.4, "PBEsol": -0.23}, {"member": "Ru(0001), with a quarter layer of O in hcp hollows (2×2)", "note": "1s of C in CH3, bonded to 3 H, and to Ru of the surface; counted from free InMe3's C bonded to 3 H and In; its sort is unchecked against measurements", "r²SCAN": -1.58, "RPBE": -1.63, "PBEsol": -1.47}, {"member": "Ir(111), with a quarter layer of O in fcc hollows (2×2)", "note": "1s of C in CH3, bonded to 3 H, and to Ir of the surface; counted from free InMe3's C bonded to 3 H and In; its sort is unchecked against measurements", "r²SCAN": -0.86, "RPBE": -0.95, "PBEsol": -0.8}], "agreement": {"margin": 0.1, "all methods": {"on_each_member's_sign": {"agree": 3, "disagree": 0}, "on_each_pair's_order": {"agree": 3, "disagree": 0}}, "RPBE against r²SCAN": {"on_each_member's_sign": {"agree": 3, "disagree": 0}, "on_each_pair's_order": {"agree": 3, "disagree": 0}, "mean_difference": -0.0833, "mean_absolute_difference_as_percent_of_the_mean_size": 9.2, "mean_absolute_difference_in_changes_between_members_as_percent_of_their_mean_size": 4.7}, "PBEsol against r²SCAN": {"on_each_member's_sign": {"agree": 3, "disagree": 0}, "on_each_pair's_order": {"agree": 3, "disagree": 0}, "mean_difference": 0.0767, "mean_absolute_difference_as_percent_of_the_mean_size": 8.4, "mean_absolute_difference_in_changes_between_members_as_percent_of_their_mean_size": 3.9}}}, {"quantity": "shift from the substrate's own line, of a surface atom that the species has changed, in eV", "methods_and_checks": ["Plane-wave PAW DFT in VASP 6.6.1, as the difference of total energies with and without a core hole, corrected on a surface for the hole's periodic images. Each functional takes the same structure, which r²SCAN+rVV10 in our DFT code relaxed, mostly from a learned potential's proposal. Each element's binding energies are tied to one measured line, so the functionals' agreement on their size shows little, and it's their changes between members that test them. The runs have a frozen core, and on our test molecules r²SCAN's 2p shifts of Al, Si, P and S were on average 6 to 7% larger than all-electron PySCF's, by up to 0.6 eV, and some metals' were off by as large a share or more. A small shift whose initial- and final-state parts nearly cancel can be off by a larger one. A member with unlike atoms of an element gives the sort that its note names. Unless the quantity names an element, that atom can be of another element from one member to the next, as the one that binds comes first. Outside metals each face has its own zero, its vacuum level, so a change of binding energy between faces includes that of their potentials, and spectra wouldn't show it as it stands. Members can differ in their site and coverage, and their own records have the known errors."], "members": [{"member": "Mo(110), with half a layer of O in threefold hollows (2×1)", "note": "3d5/2 of surface Mo bonded to O and 10 Mo, and to C of the species; its sort is unchecked against measurements", "r²SCAN": 0.26, "RPBE": 0.21, "PBEsol": 0.2}, {"member": "Ru(0001), with a quarter layer of O in hcp hollows (2×2)", "note": "3d5/2 of surface Ru bonded to 9 Ru, and to C of the species; its sort is unchecked against measurements", "r²SCAN": -0.36, "RPBE": -0.34, "PBEsol": -0.33}, {"member": "Ir(111), with a quarter layer of O in fcc hollows (2×2)", "note": "4f7/2 of surface Ir bonded to 9 Ir, and to C of the species; its sort is unchecked against measurements", "r²SCAN": -0.44, "RPBE": -0.42, "PBEsol": -0.42}], "agreement": {"margin": 0.1, "all methods": {"on_each_member's_sign": {"agree": 3, "disagree": 0}, "on_each_pair's_order": {"agree": 2, "disagree": 0, "too_close_to_tell": 1}}, "RPBE against r²SCAN": {"on_each_member's_sign": {"agree": 3, "disagree": 0}, "on_each_pair's_order": {"agree": 2, "disagree": 0, "too_close_to_tell": 1}, "mean_difference": -0.00333, "mean_absolute_difference_as_percent_of_the_mean_size": 8.5, "mean_absolute_difference_in_changes_between_members_as_percent_of_their_mean_size": 10.0}, "PBEsol against r²SCAN": {"on_each_member's_sign": {"agree": 3, "disagree": 0}, "on_each_pair's_order": {"agree": 2, "disagree": 0, "too_close_to_tell": 1}, "mean_difference": -0.00333, "mean_absolute_difference_as_percent_of_the_mean_size": 10.4, "mean_absolute_difference_in_changes_between_members_as_percent_of_their_mean_size": 12.9}}}]}